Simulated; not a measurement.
{"formula": "Sr0.25Ba0.75Cu2Ga", "space_group": "R-3m", "property": "random alloy", "of": {"alloy": "Sr1-xBaxCu2Ga", "x": 0.75}, "method": {"name": "r²SCAN on a special quasirandom cell of 64 atoms, at 0 K and without the entropy of mixing", "program": "The DFT code, and icet 4.0 for the arrangement", "known_error": "We have no test on such alloys, and in our tests on eight alloys of two metals, the mixing energy missed the measured or fitted one by 17 meV per atom on average, and by 48 in Cu–Au."}, "notes": ["Neither end member was found to have moments, and the cell was calculated without spin.", "The cell holds only 4 Sr atoms, so it is a rough stand-in for a random alloy.", "The formation energy is relative to bcc Ba, fcc Sr (ferromagnetic in r²SCAN, unlike the real metal; the moments lower that metal by about 8 meV per Sr atom), fcc Cu and α-Ga."], "values": {"mixing_energy_meV_per_atom": 2.8, "interaction_parameter_eV_per_shared_site": 0.06, "formation_energy_eV_per_atom": -0.255, "density_g_per_cm3": 6.05, "volume_Å3_per_atom": 22.06, "volume_above_vegards_law_percent": 0.2}, "structure": {"cell": {"a": 4.262, "c": 16.831}, "sites": [[{"Sr": 0.25, "Ba": 0.75}, "3a", 0, 0, 0], ["Cu", "6c", 0, 0, 0.1859], ["Ga", "3b", 0, 0, 0.5]], "relaxed_in": "r²SCAN", "starting_structure": "one between the relaxed SrCu2Ga and BaCu2Ga, both begun in the structure of SrCu2Ga, which is a measured one from the Crystallography Open Database"}, "ground_state": {"method": "r²SCAN", "program": "dft", "energy_above_hull_meV_per_atom": 7}, "notes_on_the_results": {"notes": ["Among measured and predicted phases the hull is of BaCuGa (P2_13), SrCu13 (Fm-3c), SrCu2Ga (R-3m) and BaGa2 (P6/mmm), and lies 4 meV per atom below the end members in this structure, from which the mixing energy is taken.", "The mixing energy takes the end members on the cell's own k-points, and would be 4.0 meV per atom with them on their usual meshes. In our tests on small cells of metals, the k-points left errors of up to 4 meV per atom in the mixing energy.", "The structure is the supercell's average, in SrCu2Ga's symmetry, and the atoms lie up to 0.20 Å from its sites. A learned potential took the relaxation's first steps, and DFT finished it."]}, "run_times": {"this_property": ["r²SCAN single point, 4 runs (4 atoms): from 3 s (500 k-points, light settings) to 8 s (500 k-points, spin-polarised, light settings) on 4 vCPUs, summing to 24 s.", "r²SCAN relaxation, 2 runs (4 atoms): 19 s (500 k-points, 5 steps) and 24 s (2,560 k-points, 6 steps) on 4 vCPUs.", "r²SCAN single point with band energies (4 atoms, 675 k-points, bands at 264 k-points): 16 s on 4 vCPUs (Intel Xeon Platinum 8375C).", "The learned potential PET-MAD, first guess at the structure, which DFT may not use (4 atoms): 9 s on 4 vCPUs (AMD EPYC).", "r²SCAN single point, 4 runs (4 atoms): from 3 s (320 k-points, light settings) to 5 s (320 k-points, spin-polarised, light settings) on 4 vCPUs (AMD EPYC), summing to 16 s.", "r²SCAN single point, 3 runs: from 14 s (4 atoms, 1,280 k-points) to 7.8 min (64 atoms, 80 k-points) on 16 vCPUs (Intel Xeon), summing to 8.4 min.", "r²SCAN relaxation (4 atoms, 500 k-points, 5 steps): 7 s on 4 vCPUs (AMD EPYC).", "r²SCAN relaxation, 2 runs: 9 s (4 atoms, 2,560 k-points, 5 steps) and 5.8 min (64 atoms, 36 k-points, 4 steps) on 16 vCPUs.", "r²SCAN single point with band energies (4 atoms, 675 k-points, bands at 264 k-points): 14 s on 4 vCPUs (AMD EPYC).", "The learned potential PET-MAD, relaxations of the shaken end members, with the choice of their supercell (64 atoms): 26 s on 4 vCPUs (AMD EPYC).", "icet and the learned potential PET-MAD, search for a special quasirandom structure, and its relaxation to start DFT from (64 atoms): 37 s on 4 vCPUs (AMD EPYC).", "Together these used 4.0 vCPU-hours.", "Its runs, timed or not, include those on its pure end members."]}}